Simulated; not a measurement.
{"series": "cyclo[C(CH2)CCHCHCH]* → cyclo[C(CH)CCHCHCH]* + H*, on the clean faces of conductors", "what_changes": "the face", "about": "These values are gathered from the members' own records, and the series may have further members that aren't given here. A pair of members is compared in the methods that have both. The methods disagree on it if two put it in opposite orders, each by more than any stated margin, and it's otherwise too close to tell if one is within that margin. Signs are counted likewise. A percentage is null where the mean size is within the margin. Agreement between methods doesn't show that they're right.", "quantities": [{"quantity": "the reaction's energy, in eV", "methods_and_checks": ["Plane-wave PAW DFT. rev-vdW-DF2 made the structures and vibrations, from starts that learned potentials proposed, and r²SCAN+rVV10, optB88-vdW and RPBE are single points on those structures. optB88-vdW is close kin to rev-vdW-DF2, so their agreement shows little, and RPBE has no dispersion, so it binds large fragments too weakly. A star marks what is adsorbed. Each fragment is alone in its cell on a clean face, where a film that grows is crowded and rough. Energies are electronic, with no zero-point energy unless they say so. Against 9 binding energies of H, O and small molecules on Ru, Rh and Ir, derived from measurements, the mean absolute error was 0.33 eV (29% of the mean size) in rev-vdW-DF2, 0.49 (43%) in r²SCAN+rVV10, 0.33 (29%) in optB88-vdW and 0.29 (25%) in RPBE. In rev-vdW-DF2, all of them were too strong. RPBE's error is mostly that of NH₃ and two alkanes, which it binds too weakly or not at all. In rev-vdW-DF2, 7 differences between them of over 0.2 eV (0.61 on average) were 25% off, and 100% had the right sign. So rev-vdW-DF2 missed our pass mark (0.2 eV and 25%, with differences under 50% off and 85% right in sign). Trends between faces are barely tested. No measured case had a halogen, a precursor or a large ligand, or was on Mo or a compound."], "members": [{"member": "Al₃Sc(111)", "rev-vdW-DF2": 0.09, "r²SCAN+rVV10": 0.04, "optB88-vdW": 0.04, "RPBE": 0.12}, {"member": "Pt(111)", "rev-vdW-DF2": 0.31, "r²SCAN+rVV10": 0.28, "optB88-vdW": 0.33, "RPBE": 0.2}, {"member": "PtSi(011)", "rev-vdW-DF2": -0.11, "r²SCAN+rVV10": -0.25, "optB88-vdW": -0.16, "RPBE": -0.44}, {"member": "ZrSi₂(021)", "rev-vdW-DF2": -0.24, "r²SCAN+rVV10": -0.3, "optB88-vdW": -0.28, "RPBE": -0.29}], "agreement": {"margin": 0.05, "all methods but RPBE": {"on_each_member's_sign": {"agree": 3, "disagree": 0, "too_close_to_tell": 1}, "on_each_pair's_order": {"agree": 5, "disagree": 0, "too_close_to_tell": 1}}, "all methods": {"on_each_member's_sign": {"agree": 3, "disagree": 0, "too_close_to_tell": 1}, "on_each_pair's_order": {"agree": 5, "disagree": 1}}, "r²SCAN+rVV10 against rev-vdW-DF2": {"on_each_member's_sign": {"agree": 3, "disagree": 0, "too_close_to_tell": 1}, "on_each_pair's_order": {"agree": 5, "disagree": 0, "too_close_to_tell": 1}, "mean_difference": -0.07, "mean_absolute_difference_as_percent_of_the_mean_size": 37.3, "mean_absolute_difference_in_changes_between_members_as_percent_of_their_mean_size": 18.4}, "optB88-vdW against rev-vdW-DF2": {"on_each_member's_sign": {"agree": 3, "disagree": 0, "too_close_to_tell": 1}, "on_each_pair's_order": {"agree": 6, "disagree": 0}, "mean_difference": -0.03, "mean_absolute_difference_as_percent_of_the_mean_size": 21.3, "mean_absolute_difference_in_changes_between_members_as_percent_of_their_mean_size": 11.9}, "RPBE against rev-vdW-DF2": {"on_each_member's_sign": {"agree": 4, "disagree": 0}, "on_each_pair's_order": {"agree": 5, "disagree": 1}, "mean_difference": -0.115, "mean_absolute_difference_as_percent_of_the_mean_size": 69.3, "mean_absolute_difference_in_changes_between_members_as_percent_of_their_mean_size": 61.6}}}, {"quantity": "the barrier, as the rise from the reactants to the highest of them, the top and the products, in eV", "methods_and_checks": ["Plane-wave PAW DFT. rev-vdW-DF2 made the structures and vibrations, from starts that learned potentials proposed, and r²SCAN+rVV10, optB88-vdW and RPBE are single points on those structures. optB88-vdW is close kin to rev-vdW-DF2, so their agreement shows little, and RPBE has no dispersion, so it binds large fragments too weakly. A star marks what is adsorbed. Each fragment is alone in its cell on a clean face, where a film that grows is crowded and rough. Energies are electronic, with no zero-point energy unless they say so. Against 15 barriers of small molecules on Ru, Rh, Ir and NiAl, derived from measurements (three are those of functionals that match molecular beams, one of them RPBE), the mean absolute error was 0.41 eV (46% of the mean size) in rev-vdW-DF2, 0.50 (55%) in r²SCAN+rVV10, 0.35 (39%) in optB88-vdW and 0.16 (18%) in RPBE. On average rev-vdW-DF2 put the 7 from the gas 0.56 eV (77%) too low, the 5 splittings on the surface 0.29 eV (31%) too low and the 3 recombinations 0.28 eV (22%) too high. In rev-vdW-DF2, 29 differences between them of over 0.2 eV (0.87 on average) were 58% off, and 86% had the right sign. So rev-vdW-DF2 missed our pass mark (0.2 eV and 25%, with differences under 50% off and 85% right in sign). RPBE met it. Trends between faces are barely tested. No measured case had a halogen, a precursor or a large ligand, or was on Mo or a silicide."], "members": [{"member": "Al₃Sc(111)", "rev-vdW-DF2": 1.08, "r²SCAN+rVV10": 1.1, "optB88-vdW": 1.06, "RPBE": 1.03}, {"member": "Pt(111)", "rev-vdW-DF2": 0.97, "r²SCAN+rVV10": 1.0, "optB88-vdW": 0.98, "RPBE": 0.88}, {"member": "PtSi(011)", "rev-vdW-DF2": 1.32, "r²SCAN+rVV10": 1.38, "optB88-vdW": 1.34, "RPBE": 1.12}, {"member": "ZrSi₂(021)", "rev-vdW-DF2": 1.02, "r²SCAN+rVV10": 1.12, "optB88-vdW": 1.0, "RPBE": 0.97}], "agreement": {"margin": 0.05, "all methods but RPBE": {"on_each_member's_sign": {"agree": 4, "disagree": 0}, "on_each_pair's_order": {"agree": 4, "disagree": 0, "too_close_to_tell": 2}}, "all methods": {"on_each_member's_sign": {"agree": 4, "disagree": 0}, "on_each_pair's_order": {"agree": 4, "disagree": 0, "too_close_to_tell": 2}}, "r²SCAN+rVV10 against rev-vdW-DF2": {"on_each_member's_sign": {"agree": 4, "disagree": 0}, "on_each_pair's_order": {"agree": 4, "disagree": 0, "too_close_to_tell": 2}, "mean_difference": 0.0525, "mean_absolute_difference_as_percent_of_the_mean_size": 4.8, "mean_absolute_difference_in_changes_between_members_as_percent_of_their_mean_size": 24.3}, "optB88-vdW against rev-vdW-DF2": {"on_each_member's_sign": {"agree": 4, "disagree": 0}, "on_each_pair's_order": {"agree": 5, "disagree": 0, "too_close_to_tell": 1}, "mean_difference": -0.0025, "mean_absolute_difference_as_percent_of_the_mean_size": 1.6, "mean_absolute_difference_in_changes_between_members_as_percent_of_their_mean_size": 13.5}, "RPBE against rev-vdW-DF2": {"on_each_member's_sign": {"agree": 4, "disagree": 0}, "on_each_pair's_order": {"agree": 5, "disagree": 0, "too_close_to_tell": 1}, "mean_difference": -0.0975, "mean_absolute_difference_as_percent_of_the_mean_size": 8.9, "mean_absolute_difference_in_changes_between_members_as_percent_of_their_mean_size": 44.1}}}]}